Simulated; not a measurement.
{"property": "capture of carriers at a defect's level", "host": "α-Al₂O₃", "formula": "Al2O3", "space_group": "R-3c", "defect": "Ge on a site of Al next to Mg on a site of Al", "symbol": "Ge_Al–Mg_Al", "level": "(0/-1)", "series": ["Capture at the levels of Ge_Al–Mg_Al in α-Al₂O₃", "Capture at the (0/-1) level of Ge_Al in α-Al₂O₃, alone and with a neighbouring defect", "Capture at the (0/-1) level of Mg_Al in α-Al₂O₃, alone and with a neighbouring defect"], "method": "Every value is calculated by DFT, and not measured, in our plane-wave PAW DFT code. Each is under its method's name: the screened hybrid HSE06; DD-r²SCAN, which is r²SCAN with a share of 1/ε∞ = 0.322 of unscreened exact exchange; the middle-range hybrid HISS; or plain r²SCAN, whose gap is too narrow. The cell has 190 sites, on r²SCAN's lattice, with one mean-value k-point and smooth cutoffs centred on 510 eV (HSE06 and HISS) and 540 eV (DD-r²SCAN and r²SCAN). Each charge's start came from a search of many sites, shapes and spins in r²SCAN and HSE06, on an earlier build. HSE06 relaxed those starts. To find two states that a downhill path joins, one charge's structure is then given the other charge and relaxed. Each method relaxed both states at those spins, and followed each along the line through the minima, with closed shells kept unpolarised. Lower electronic states were searched for at both minima's structures, and not at the other points. The points take a looser SCF tolerance than the default, which moved a test's energy by under 0.2 meV. Where the carrier leaves its orbital on the defect, the difference of the two curves is extended as a straight line. Levels have Kumagai and Oba's correction (Phys. Rev. B 89, 195205), and count from that method's own band edges. The ions beyond the cell are added, as a second vibration that a point charge displaces, to the relaxation energies, Huang–Rhys factors, light, barriers and cross-sections. Cross-sections follow Alkauskas, Yan and Van de Walle (Phys. Rev. B 90, 075202), on each method's anharmonic curves. All take HSE06's electron–phonon coupling with the bands within 26 meV of the edge, uncorrected for the cell's charge, and a point charge's Sommerfeld factor at HSE06's harmonic mean mass. That analysis is by our own code. There is no spin–orbit coupling, dispersion term, vibrational entropy or narrowing of the gap by vibrations.", "lab_check": {"result": "This kind missed most of the marks that were set before it was compared with measurements. Only its levels passed. The figures are HSE06's, mostly for Si, Ge and GaN, and no gate oxide or silicon nitride was checked.", "levels": "Passed in HSE06 and DD-r²SCAN, and missed in the other two. 55 of 57 were found, and missed by 0.13 eV on average (10% of the gap), and by up to 0.67. DD-r²SCAN's missed by 0.13, HISS's by 0.18 and r²SCAN's by 0.28. Differences within a host missed by 0.14 eV, which is 90% of their mean size, though those over 0.2 eV had the right sign in 93% of pairs. The only three in oxides (Ga₂O₃ and ZnO) were all about 0.4 eV too shallow (34 to 71% of their depth). HSE06's gaps of GaN and AlN are 8% too narrow, and the other hybrids' 5 to 16% too wide. Oxides' gaps may be further off.", "relaxation_energies": "Missed. 20 were too large by 0.17 eV on average (53% of the measured mean), as an offset and not a factor, and the other hybrids' were larger still. In GaN about 0.07 eV of that comes from how the measured ones are defined. Changes within a host were good to 28%, and those over 0.1 eV had the right sign in 96% of pairs. Ten phonon energies were 37% too low, largely as they leave out the ions beyond the cell.", "light": "Missed. All 16 energies were too low, by 0.45 eV on average (17%; DD-r²SCAN's missed by 12% and HISS's by 11%) and by up to 1.3 in ZnO, though changes over 0.2 eV within a host all had the right sign. Ten widths in GaN were within 11% on average, but their order was unreliable.", "cross_sections": "Missed badly. 30 of 44 got a value. The 16 that release under three times their relaxation energy were off by a median factor of 10, and by up to 10⁵. The other 14 were off by a median factor of about 6,000, and by up to 10¹⁰ or more, nearly all too low, as were all 7 at attractive centres.", "barriers": "Missed. The cross-sections' own had a value for only 11, which missed by 0.02 eV on average, or as much as their size. Of the 16 classical barriers on the curves, 8 were under 0.1 eV, and the rest were 0.12 to 2.3 eV. So a high barrier or a small cross-section here doesn't show that the real capture is slow."}, "known_error": "A random sample, of 69 levels of 25 defects, was repeated in HSE06 in a cell about twice as large, at one k-point. In gaps over 2 eV the levels moved by 0.3% of the gap on average, the relaxation energies by 1.5% of their mean and the barriers by 5% of theirs. In narrower gaps those were 1.3%, 7% and 27%, the last mostly in a few cases. Cross-sections typically moved under twofold, but at worst by over 10⁵ (in Ge). By the later, fuller set of those repeats, about one in nine distances between the minima, and one in seven Huang–Rhys factors, moved by 10% or more. Searching 26 crossings in all coordinates changed their barriers by about 20% of their mean, and lowered 5 by over 0.1 eV. In a small cell, VASP's HSE06 repeated 172 sums of the two relaxation energies to 0.3% of their mean in the wider gaps, and to 0.5% in the narrower. In one more it ended in another electronic state, and was 55% higher. A barrier that rests on an extended curve is rough. Searching 61 defects again, with three times the random moves, found a lower state at 7 of their 183 stable charges (4%).", "definitions": "Q is the mass-weighted distance along the straight line from the higher charge's minimum (x = 0) to the lower's (x = 1). A charge's relaxation energy is its energy at the other's structure above its own minimum. Its phonon energy is from the cell's curvature along Q about that minimum, and its Huang–Rhys factor counts the phonons in its relaxation. A barrier on the curves is the least classical energy at which the two states meet, with the carrier at its band's edge. Tunnelling or a crossing off the line can make a real activation energy far lower, and a repulsive centre's field adds to it. Marcus's is (released − λ)²/4λ, for the mean relaxation energy λ, where the two are within twofold. A capture is inverted if it releases more than the final charge's relaxation energy. Light's energies are vertical ones, between the level and that band's edge. They're given where they lie in the gap and both charges keep the carrier on the defect, and don't show that it glows. A width is at half height, for a Gaussian. It takes one vibration along the line for all those in the cell, and so is narrower than they would give wherever soft and stiff ones both take part. A cross-section is for direct capture by many phonons alone, into one final structure, and is the coefficient over √(3kT/m), with the density-of-states mass. It leaves out capture through excited or hydrogen-like states, other vibrations, Auger capture and light, so a real one can be far larger. The carrier is taken to be in its band, though many oxides trap holes by themselves. A host's atom between the sites, with an empty site beside it, has sometimes just swung aside by about 1 Å, with its bonds whole. A small v is a vacancy.", "notes_with_values_in_HSE06_unless_they_name_another_method": ["Some of these results are doubtful; see the notes after them."], "band_gap_eV": {"HSE06": 8.11, "DD-r²SCAN": 10.15, "HISS": 9.45, "r²SCAN": 7.15}, "level_above_valence_band_eV": {"HSE06": 6.48, "DD-r²SCAN": 7.7, "HISS": 7.3, "r²SCAN": 5.62}, "distance_between_the_minima_u½Å": {"HSE06": 1.77, "DD-r²SCAN": 1.88, "HISS": 1.83, "r²SCAN": 1.79}, "longest_move_of_an_atom_Å": {"HSE06": 0.2, "DD-r²SCAN": 0.22, "HISS": 0.21, "r²SCAN": 0.2}, "part_of_each_relaxation_energy_from_ions_beyond_the_cell_eV": 0.39, "states": [{"charge": 0, "net_spin_μB": 0, "structure_in_HSE06": "One Ge lies on a 6-fold site of Al, with 6 O at 1.87 to 1.92 Å. One Mg lies on a 6-fold site of Al, with 6 O at 1.93 to 2.13 Å. Those two atoms are 2.72 Å apart.", "relaxation_energy_eV": {"HSE06": 2.06, "DD-r²SCAN": 2.3, "HISS": 2.28, "r²SCAN": 2.0}, "phonon_energy_meV": {"HSE06": 72, "DD-r²SCAN": 73, "HISS": 74, "r²SCAN": 70}, "Huang_Rhys_factor": {"HSE06": 27.0, "DD-r²SCAN": 30.0, "HISS": 29.0, "r²SCAN": 27.0}}, {"charge": -1, "net_spin_μB": 1, "structure_in_HSE06": "One Ge lies on a 6-fold site of Al, with 6 O at 2.02 to 2.04 Å. One Mg lies on a 6-fold site of Al, with 6 O at 1.95 to 2.11 Å. Those two atoms are 2.72 Å apart.", "relaxation_is_a_rough_one_from_an_extended_curve_in": "HSE06 and r²SCAN", "relaxation_energy_eV": {"HSE06": 2.02, "DD-r²SCAN": 2.25, "HISS": 2.26, "r²SCAN": 1.94}, "phonon_energy_meV": {"HSE06": 66, "DD-r²SCAN": 67, "HISS": 68, "r²SCAN": 65}, "Huang_Rhys_factor": {"HSE06": 28.0, "DD-r²SCAN": 31.0, "HISS": 31.0, "r²SCAN": 27.0}}], "electron_capture": {"reaction": "Ge_Al–Mg_Al(0) + e⁻ → Ge_Al–Mg_Al(-1)", "centre": "neutral", "energy_released_eV": {"HSE06": 1.63, "DD-r²SCAN": 2.45, "HISS": 2.15, "r²SCAN": 1.53}, "barrier_rests_on_an_extended_curve_in": "HSE06, DD-r²SCAN and r²SCAN", "barrier_on_the_curves_eV": {"HSE06": 0.02, "DD-r²SCAN": 0.01, "HISS": 0.0, "r²SCAN": 0.02}, "Marcus's_barrier_eV": {"HSE06": 0.02, "DD-r²SCAN": 0.0, "HISS": 0.0, "r²SCAN": 0.02}, "emitted_light_eV": {"DD-r²SCAN": 0.2}, "absorbed_light_that_frees_the_carrier_eV": {"HSE06": 3.69, "DD-r²SCAN": 4.75, "HISS": 4.42, "r²SCAN": 3.54}, "doubts_on_the_cross_section": "A value over 1.1e-13 cm² passes what s-wave scattering allows at 300 K, so it only shows that the capture is very fast.", "direct_multiphonon_cross_section_at_300_K_cm²": {"HSE06": 7.3e-14, "DD-r²SCAN": 1.4e-13, "HISS": 1.3e-13, "r²SCAN": 7e-14}, "its_range_among_the_hybrids_in_decades": 0.3, "in_HSE06": {"coupling_eV_per_u½Å": 0.23, "coupling_taken_at": "Ge_Al–Mg_Al(-1)", "Sommerfeld_factor_at_300_K": 1.0, "coefficient_at_300_K_cm³_per_s": 1.4e-06, "cross_section_cm²": {"150 K": 1.1e-13, "450 K": 5.8e-14}, "its_activation_energy_near_300_K_eV": -0.01}}, "hole_capture": {"reaction": "Ge_Al–Mg_Al(-1) + h⁺ → Ge_Al–Mg_Al(0)", "centre": "attractive", "energy_released_eV": {"HSE06": 6.48, "DD-r²SCAN": 7.7, "HISS": 7.3, "r²SCAN": 5.62}, "barrier_on_the_curves_eV": {"HSE06": "over 2.5", "DD-r²SCAN": "over 2.5", "HISS": "over 2.5"}, "Marcus's_barrier_eV": {"HSE06": 2.42, "DD-r²SCAN": "over 2.5", "HISS": "over 2.5", "r²SCAN": 1.69}, "emitted_light_eV": {"HSE06": 4.42, "DD-r²SCAN": 5.4, "HISS": 5.02, "r²SCAN": 3.62}, "its_width_at_0_K_eV": {"HSE06": 0.88, "DD-r²SCAN": 0.92, "HISS": 0.92, "r²SCAN": 0.86}, "absorbed_light_that_frees_the_carrier_eV": {"DD-r²SCAN": 9.95}, "doubts_on_the_cross_section": "In HSE06 the capture releases over three times its relaxation energy, where one vibration gives far too little, and other routes usually take over. An attractive centre often captures much faster through its hydrogen-like states.", "direct_multiphonon_cross_section_at_300_K_cm²": {"HSE06": "under 1e-24", "DD-r²SCAN": "under 1e-24", "HISS": "under 1e-24", "r²SCAN": "under 1e-24"}, "in_HSE06": {"coupling_eV_per_u½Å": 0.066, "coupling_taken_at": "Ge_Al–Mg_Al(-1)", "Sommerfeld_factor_at_300_K": 15.0}}, "agreement_between_methods": {"the_level_lies": {"in the gap's upper half": "HSE06, DD-r²SCAN, HISS and r²SCAN"}, "the_lower_barrier_on_the_curves_is": {"the electron's": "HSE06, DD-r²SCAN, HISS and r²SCAN"}, "the_electron's_capture_is": {"not inverted": "HSE06, HISS and r²SCAN", "inverted": "DD-r²SCAN"}, "the_hole's_capture_is": {"inverted": "HSE06, DD-r²SCAN, HISS and r²SCAN"}, "range_of_λ_among_the_hybrids_as_percent_of_its_mean": 11}, "atoms_in_HSE06": {"orbital_that_takes_the_carrier": "By Löwdin's projections at x = 0.5 and one k-point, which can make like atoms differ, it has 45% on Ge1 (mostly s), 9% on O1 (mostly p), 9% on O3 (mostly p) and 9% on O2 (mostly p), and 2% on the half of the atoms that is furthest from the defect.", "bonds_and_near_distances_that_change_most_Å_from_0_to_-1": ["O1–Ge1 1.872 → 2.039", "O3–Ge1 1.873 → 2.038", "O2–Ge1 1.873 → 2.038", "O2–Al3 2.008 → 1.896", "O1–Al1 2.008 → 1.895", "O3–Al2 2.008 → 1.896"], "columns": "atom | place at x = 0, in Å from the defect's middle | move to x = 1, in Å | moments at x = 0 and 1, in μB | Bader charges likewise", "nearest_atoms": ["Ge1 | 0.00 0.00 1.36 | 0.00 0.00 0.05 | 0.00 0.37 | 2.59 1.95", "Mg1 | 0.00 0.00 -1.36 | 0.00 0.00 0.04 | 0.00 0.00 | 1.74 1.74", "O1 | -0.73 1.47 2.26 | -0.08 0.18 0.03 | 0.00 0.12 | -1.58 -1.62", "O2 | 1.64 -0.10 2.26 | 0.20 -0.02 0.03 | 0.00 0.12 | -1.58 -1.62", "O3 | -0.91 -1.37 2.26 | -0.12 -0.16 0.03 | 0.00 0.12 | -1.58 -1.62", "O4 | 0.75 -1.29 0.16 | 0.04 -0.04 -0.05 | 0.00 0.06 | -1.60 -1.61", "O5 | -1.50 0.00 0.16 | -0.05 -0.02 -0.05 | 0.00 0.06 | -1.60 -1.61", "O6 | 0.75 1.30 0.16 | 0.01 0.05 -0.05 | 0.00 0.06 | -1.60 -1.61", "O7 | -1.00 1.47 -2.10 | 0.00 -0.01 -0.01 | 0.00 0.00 | -1.72 -1.72", "O8 | -0.78 -1.60 -2.10 | 0.01 0.00 -0.01 | 0.00 0.00 | -1.72 -1.72", "O9 | 1.78 0.13 -2.10 | -0.01 0.00 -0.01 | 0.00 0.00 | -1.72 -1.72", "Al1 | 0.01 2.76 3.61 | -0.02 0.01 -0.01 | 0.00 0.01 | 2.59 2.59", "Al2 | -2.40 -1.37 3.61 | 0.00 -0.03 -0.01 | 0.00 0.01 | 2.59 2.59", "Al3 | 2.38 -1.39 3.61 | 0.02 0.01 -0.01 | 0.00 0.01 | 2.59 2.59"]}, "curves_in_HSE06": {"columns": "x | Q in u½Å | the cell's energy in eV above its own minimum, of Ge_Al–Mg_Al(0) | of Ge_Al–Mg_Al(-1). Brackets mark a point that the curve leaves out, as one charge's electrons are changing their state there or before it, and a dash one that wasn't obtained.", "points": ["-1.07 | -1.90 | 2.620 | –", "-0.81 | -1.43 | 1.417 | –", "-0.54 | -0.96 | 0.615 | (2.659)", "-0.28 | -0.49 | 0.155 | (2.113)", "0.00 | 0.00 | 0.000 | (1.545)", "0.25 | 0.44 | 0.116 | 0.926", "0.50 | 0.88 | 0.446 | 0.417", "0.75 | 1.32 | 0.968 | 0.104", "1.00 | 1.77 | 1.663 | 0.000", "1.29 | 2.28 | 2.660 | 0.136", "1.61 | 2.85 | 3.977 | 0.591", "1.95 | 3.44 | 5.563 | 1.388", "2.32 | 4.09 | 7.470 | 2.584"]}, "host_crystal": {"primitive_cell_Å": ["-4.7596 0.0000 0.0000", "2.3798 -4.1219 0.0000", "-2.3798 1.3740 4.3321"], "supercell_matrix": [[-2, -3, -1], [0, 2, -1], [3, 0, -1]], "nearest_image_Å": 12.7, "means_over_directions_in_r²SCAN": {"optical_permittivity": 3.1, "static_permittivity": 10.1, "mean_longitudinal_optical_phonon_meV": 108}, "masses_of_one_band_and_valley_in_HSE06": {"electron": {"density_of_states": 0.38, "harmonic_mean": 0.38}, "hole": {"density_of_states": 2.1, "harmonic_mean": 0.9}}}, "notes_on_the_results": {"notes_with_values_in_HSE06_unless_they_name_another_method": ["Ge_Al–Mg_Al(-1) is never the lowest charge (a negative U), by at least 0.40 eV: 0 and -2 are equal at 6.08 eV from the valence band's edge."]}, "run_times": ["HSE06 relaxation and search for lower electronic states in our DFT code, 3 runs (190 atoms): 17 to 23 s each on one H100.", "HSE06 in our DFT code: both charges' relaxations, the points of both curves, and the searches for lower electronic states (190 atoms): 149 s on one H100.", "HSE06 relaxation of the perfect supercell, and band edges in the primitive cell, in our DFT code (190 atoms): 22 s on one H200.", "HSE06 electron–phonon couplings with the band edges in our DFT code (190 atoms): 111 s on one H100.", "DD-r²SCAN in our DFT code: both charges' relaxations, the points of both curves, and the searches for lower electronic states (190 atoms): 189 s on one H100.", "DD-r²SCAN relaxation of the perfect supercell, and band edges in the primitive cell, in our DFT code (190 atoms): 14 s on one H200.", "HISS in our DFT code: both charges' relaxations, the points of both curves, and the searches for lower electronic states (190 atoms): 234 s on one H100.", "HISS relaxation of the perfect supercell, and band edges in the primitive cell, in our DFT code (190 atoms): 28 s on one H200.", "r²SCAN in our DFT code: both charges' relaxations, the points of both curves, and the searches for lower electronic states (190 atoms): 645 s on 32 vCPUs (AMD EPYC 9755).", "r²SCAN relaxation of the perfect supercell, and band edges in the primitive cell, in our DFT code (190 atoms): 12 s on 32 vCPUs (AMD EPYC)."]}